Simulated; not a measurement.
{"formula": "SrCu6Ge2", "space_group": "P4/mmm", "property": "Bader charges", "method": {"name": "r²SCAN, with Bader's analysis of the density", "program": "our DFT code", "known_error": "In our tests on over 100 crystals, our DFT code's and VASP's mean charges of an element differed by 0.01 e in the median, and by about 0.3 e at most, in perchlorates, where our DFT code's match a calculation with all the electrons."}, "notes": ["Sites are numbered by element in the order of the structure's list, and are given only where an element's atoms differ by 0.05 e or more.", "A Bader charge is not an oxidation state: in a salt it's usually smaller, and in an alloy it also counts how the atoms share the space.", "Our own script averages the atoms' charges, and gives any maximum of the density on a bond between two like atoms of a non-metal or metalloid to those atoms.", "Electrons between the atoms, as in an electride, count as an atom's unless the density has a maximum there."], "structure": {"cell": {"a": 4.192, "c": 7.885}, "sites": [["Sr", "1a", 0, 0, 0], ["Cu", "1b", 0, 0, 0.5], ["Cu", "1d", 0.5, 0.5, 0.5], ["Cu", "4i", 0, 0.5, 0.3287], ["Ge", "2h", 0.5, 0.5, 0.1684]], "relaxed_in": "r²SCAN", "starting_structure": "a calculated one from the Alexandria database"}, "values": {"mean_charges_e": {"Sr": 1.37, "Cu": -0.05, "Ge": -0.52}, "charges_of_unlike_sites_e": {"Cu1": -0.05, "Cu2": 0.01, "Cu3": -0.07}, "mean_basin_volumes_Å3": {"Sr": 17.8, "Cu": 13.2, "Ge": 20.7}}, "ground_state": {"method": "r²SCAN", "program": "our DFT code", "energy_above_hull_meV_per_atom": 52, "magnetic_order": "none"}, "run_times": {"this_property": ["Our DFT code, r²SCAN single point with Bader charges (9 atoms, 648 k-points): 37 s on 4 vCPUs (AMD EPYC)."]}}